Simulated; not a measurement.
{"formula": "K3DyOs2O9", "space_group": "P-3m1", "property": "relaxed structure and formation energy", "method": {"name": "r²SCAN", "program": "our DFT code", "known_error": "On compounds of trivalent lanthanides with 4f in the core in our tests, it missed measured volumes by 1.5% and five formation enthalpies by 0.1 eV per atom on average. Its competing phases and elements may have used any of our builds. Put on one zero, their energies agreed within 0.13 meV per atom in nine of ten, but about one magnetic run in fifty ended in another state."}, "notes": ["A learned potential took the relaxation's first steps, and DFT finished it. No distortion of lower symmetry was looked for, except any that an order of spins or orbitals brings, so the crystal may be unstable against one.", "The values with spin–orbit coupling rest on a further run, with no atom moved and the spins started along c. All the others leave it out. The coupling's change in the states at the Fermi level is from a coarse mesh of k-points, which in our tests left it up to 0.06 per eV per atom off.", "The hull is built from a list of measured and predicted phases of these elements, in the same method. Most of those were relaxed by a learned potential and then loosely by DFT, which in a few left the potential's cell as it was.", "The states at the Fermi level are averaged over about 0.1 eV.", "A label such as K1 counts that element's sites, in the structure's order.", "The formation energy is relative to bcc K, hcp Dy (taken without spin, though weak 5d moments would lower that metal by about 20 meV per atom in r²SCAN with 4f frozen), hcp Os and O₂ molecules.", "Our list of phases has no other structure of this formula, so none was compared.", "Dy is calculated as trivalent, with its 4f electrons held in the core, so their moment and levels are left out. Its PAW file is pslibrary's, regenerated with an added f projector that was set by agreement with VASP.", "Holding 4f in the core leaves false steps in formation energy from one lanthanide to the next. In our tests against measurement, and relative to La₂O₃, the sesquioxides in plain r²SCAN are bound too weakly by 0.4 eV for each Pr, 0.25 for Nd and 0.1 for Sm, and too strongly by up to 0.1 for Tb to Er and 0.2 for Tm. Gd's and Lu's, with 4f in the valence, are 0.15 and 0.2 too weak on that scale. The steps are smaller in alloys. The energy above the hull mostly cancels these steps. A frozen 4f shell overstates the lanthanides' contraction.", "Without a U, r²SCAN can turn an insulating oxide or halide with moments into a metal.", "Its values with spin–orbit coupling are our DFT code's without it, plus the changes that VASP finds in r²SCAN, since our DFT code can't add it with our PAW files that hold 4f electrons in the core.", "r²SCAN can give a metal moments that are too large, or that the real one lacks, and can choose the wrong order."], "caution": "Some of these results are doubtful; see the notes after them.", "structure": {"cell": {"a": 5.669, "c": 7.033}, "sites": [["K", "1a", 0, 0, 0], ["K", "2d", "1/3", "2/3", 0.3355], ["Dy", "1b", 0, 0, 0.5], ["Os", "2d", "1/3", "2/3", 0.8467], ["O", "3e", 0.5, 0, 0], ["O", "6i", 0.1789, 0.8211, 0.6918]], "relaxed_in": "r²SCAN", "before_relaxation": {"source": "a calculated one from the Alexandria database", "space_group": "P-3m1", "cell": {"a": 5.737, "c": 7.11}, "sites": [["K", "1a", 0, 0, 0], ["K", "2d", "1/3", "2/3", 0.3362], ["Dy", "1b", 0, 0, 0.5], ["Os", "2d", "1/3", "2/3", 0.8465], ["O", "3e", 0.5, 0, 0], ["O", "6i", 0.1785, 0.8215, 0.6909]]}}, "values": {"formation_energy_eV_per_atom": -1.924, "energy_above_hull_meV_per_atom": 0, "band_gap_eV": 0.0, "states_at_fermi_level_per_eV_per_atom": 0.27, "unenhanced_sommerfeld_coefficient_mJ_per_K2_per_mol_of_atoms": 0.63, "density_g_per_cm3": 6.82, "volume_Å3_per_atom": 13.05, "magnetic_order_without_4f_moments": "antiferromagnetic", "kind_of_order_is_decided_in_this_method": false, "net_moment_without_4f_moments_μB_per_formula_unit": 0.0, "formation_energy_with_spin_orbit_eV_per_atom": -1.918, "band_gap_with_spin_orbit_eV": 0.0, "states_at_fermi_level_with_spin_orbit_per_eV_per_atom": 0.24, "dimensions_of_bonding": 3, "is_polar": false, "nearest_neighbours_Å": {"Os–O": 1.87, "Dy–O": 2.21, "K–O": 2.79}, "neighbours": {"K1": "12 O (6 at 2.79 and 6 at 2.83 Å) [KO₁₂ cuboctahedron]", "K2": "12 O (6 at 2.84, 3 at 2.87 and 3 at 2.93 Å) [KO₁₂ cuboctahedron]", "Dy": "6 O at 2.21 Å [DyO₆ octahedron, angles 87 to 93°]", "Os": "6 O (3 at 1.87 and 3 at 1.96 Å) [OsO₆ octahedron]", "O1": "2 Os at 1.96 Å (180° apart) and 4 K (2 at 2.83 and 2 at 2.87 Å)", "O2": "1 Os at 1.87 Å, 1 Dy at 2.21 Å and 4 K (1 at 2.79, 2 at 2.84 and 1 at 2.93 Å)"}, "shortest_distances_of_other_pairs_Å": {"K–Os": 3.44, "K–Dy": 3.47, "Os–Os": 3.92}, "lowest_mixture_of_other_formulas": [{"formula": "K2OsO4", "space_group": "Amm2", "share_of_atoms": 0.622, "formation_energy_eV_per_atom": -1.574, "structure_is_from": "our own calculations"}, {"formula": "Dy3OsO7", "space_group": "C222_1", "share_of_atoms": 0.244, "formation_energy_eV_per_atom": -3.092, "structure_is_by_analogy": true}, {"formula": "KOsO4", "space_group": "I4_1/a", "share_of_atoms": 0.133, "formation_energy_eV_per_atom": -1.404, "structure_is_by_analogy": true}], "energy_above_that_mixture_meV_per_atom": -2}, "notes_on_the_results": {"notes": ["Through its 6 O, Dy shares corners with 6 Os. Through its 6 O, Os shares corners with 3 Dy and 3 Os (Os–O–Os 180°). That count leaves out K.", "The relaxed crystal is itself among the listed phases, one from Alexandria.", "The magnetic order is undecided, since the lowest states are too close to rank with confidence."]}, "run_times": {"relaxation_and_ground_state": ["The learned potential PET-OMat, first guess at the structure, which DFT may not use (15 atoms): 10 s on 4 vCPUs (AMD EPYC).", "Our DFT code, r²SCAN single point, 6 runs (15 atoms): from 10 s (100 k-points, light settings) to 39 s (486 k-points) on 4 vCPUs (Intel Xeon), summing to 2.0 min.", "Our DFT code, r²SCAN single point, 8 runs: from 14 s (15 atoms, 525 k-points) to 65 s (30 atoms, 72 k-points, spin-polarised, light settings) on 16 vCPUs (Intel Xeon), summing to 4.3 min.", "Our DFT code, r²SCAN relaxation, 3 runs (spin-polarised): from 16 s (15 atoms, 243 k-points, 5 steps) to 48 s (30 atoms, 144 k-points, 4 steps) on 16 vCPUs (Intel Xeon), summing to 80 s.", "Our DFT code, r²SCAN single point with band energies (30 atoms, 243 k-points, bands at 69 k-points, spin-polarised): 69 s on 16 vCPUs (Intel Xeon)."]}}